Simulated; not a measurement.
{"material": "A free film of monoclinic (P2₁/c) Hf0.5Zr0.5O2 with (010) faces, 6 layers of cations thick, at its crystal's own lattice, with 2 × (H2O taken up) on each face of the cell", "series": ["A free film of Hf0.5Zr0.5O2 with faces that come from the fluorite cube's {100}, 6 layers of cations thick, at its crystal's own lattice, with 2 × (H2O taken up) on each face of the cell. What changes is the phase and its face.", "A free film of monoclinic (P2₁/c) Hf0.5Zr0.5O2 with (010) faces, 6 layers of cations thick, at its crystal's own lattice, with both faces ended alike. What changes is the ending.", "A free film of a compound in the phase monoclinic (P2₁/c) with (010) faces, 6 layers of cations thick, at its crystal's own lattice, with 2 × (H2O taken up) on each face of the cell. What changes is the compound.", "A free film of monoclinic (P2₁/c) Hf0.5Zr0.5O2 with (010) faces, 6 layers of cations thick, at its crystal's own lattice, with n × (H2O taken up) on each face of the cell. What changes is the number n."], "method": "Plane-wave PAW DFT in VASP 6.6.1, with static nuclei and a 600 eV cutoff, on a neutral periodic film of Zr6Hf6O28H8 with 14 Å of vacuum and a dipole correction. It was cut from the crystal's r²SCAN+rVV10 structure (indexed on a cell of 5.107, 5.209 and 5.268 Å at 90.0°, 99.2° and 90.0°), with a face of 5.107 × 5.268 Å at 80.8°. Hf and Zr fill alternate planes, which cross the film. Energies are on a 2×2 k-mesh that is shifted off Γ. Levels are on a 2×2 one with Γ, which can miss a band's edge, and so are HSE06's energies, as differences from r²SCAN+rVV10's. One-shot HSE06 is HSE06's energy and levels on r²SCAN+rVV10's orbitals, without self-consistency. There is no vibrational energy, substrate or electrode. The learned potential PET-MAD, with an electrostatic term of ours, relaxed 1086 arrangements of a face on 1 cut of the crystal, with the inside held, and then 44 whole films. It also relaxed 1 start made from the forms that like films take at another thickness or strain, in a smaller cell or in a like compound, or from its own with Hf and Zr exchanged. With steps from PET-MAD, r²SCAN+rVV10 relaxed 3 structures, and this is the lowest that keeps the phase. The others ended +0.04 and +0.06 eV from it. No larger cell was searched, and no other phase unless this film or a like one fell into it. Every atom was free, with no symmetry. The other functionals' values are single points on that structure and on its crystal's. By our own marks, a film keeps its phase if at most a twentieth of its middle layers' bonds break, as few are new, and as vectors they lie within 0.42 Å of the crystal's on average. A bond that moves by over 1.2 Å counts as broken.", "known_errors": ["r²SCAN+rVV10's adsorption energies of water, with no vibrations, against 10 heats measured on oxides' powders: 39% off on average (our mark is 25%), and 10 are too large in size; the changes between them are 59% off (mark 50%), and 26 of 33 go the right way. This missed our marks.", "r²SCAN+rVV10's adsorption energies of water and ammonia, with no vibrations, against 6 from thermal desorption off single faces of TiO2 and MgO: 24% off on average (our mark is 25%), and 5 are too large in size; the changes between them are 40% off (mark 50%), and 6 of 6 go the right way. This met our marks.", "r²SCAN+rVV10's surface energies with water, against 7 measured on powders: 62% off on average (our mark is 25%), and 0 are too large in size; the changes between them are 92% off (mark 50%), and 13 of 17 go the right way. This missed our marks.", "The crystals' ionisation energies in HSE06, one-shot or self-consistent, against 9 from photoemission on oxides and GaN: 7% off on average (our mark is 10%), and 3 are too large in size; the changes between them are 71% off (mark 50%), and 24 of 27 go the right way. This missed our marks.", "A search with twice the effort, from another seed, found a lower form, by over 0.02 J/m², in 3 of 34 films with an ending or moved ions that keep their phase. The largest gain was 0.09 J/m², or 8% of their mean surface energy.", "The records give the forms so found, but a film with no such start may have missed as much.", "With hydrogen on the faces, the levels depend on which of several nearly tied arrangements is lowest. In 33 of our first 94 watered films with several forms, those within 0.1 eV of each other differed by over 0.5 eV in the vacuum's step, and by up to 1.9 eV, or 30% of an ionisation energy.", "In PBEsol, Quantum ESPRESSO's energies for each area differ from VASP's by 1.1% on average, in 82 of our bare films.", "On average over the 306 of our bare Hf0.5Zr0.5O2 films that had both, one-shot HSE06 differs from self-consistent HSE06 by 0.2% in the energy for each area, +0.05 eV (+0.6%) in the ionisation energy and +0.13 eV (+2.4%) in the gap."], "thickness_at_the_crystal's_density_nm": 1.56, "r²SCAN+rVV10_phase": "Of the 42 bonds that its middle has as cut, it has broken 0, and it has made 0 new. As vectors they lie 0.01 Å from the crystal's. The coordination there is 6.8. So it keeps its phase.", "energies": {"about": "The film's energy over that of its crystal and the gases, for the area of its two faces, so it's their mean. The cell takes up 4 H2O, as free molecules at 0 K.", "surface_energy_J_per_m2": {"r²SCAN+rVV10": -0.162, "r²SCAN": -0.201, "PBEsol": -0.232, "LDA": -0.534, "one-shot HSE06": -0.091, "HSE06": -0.096}, "the_compound's_usual_phase": "monoclinic (P2₁/c)", "the_film's_energy_over_that_phase's_crystal_and_the_gases_meV_per_cation": {"r²SCAN+rVV10": -44.9, "r²SCAN": -55.6, "PBEsol": -64.0, "LDA": -147.4, "one-shot HSE06": -25.1, "HSE06": -26.5}, "coverage": "7.53 × (H2O taken up) per nm²", "energy_of_the_change_from_the_bare_film_eV": {"for": "each (H2O taken up)", "r²SCAN+rVV10": -1.534, "r²SCAN": -1.381, "PBEsol": -1.349, "LDA": -1.808, "one-shot HSE06": -1.199, "HSE06": -1.203, "methods_agree_on_the_sign": "yes"}}, "r²SCAN+rVV10_stress": {"about": "The film's stress beyond its crystal's, as the mean of its two faces. It's positive where a face would shrink, and x is along the cell's first axis.", "surface_stress_N_per_m": {"xx": 0.33, "yy": -1.81, "xy": -0.75}}, "levels_eV": {"the_top's_vacuum_over_the_bottom's": {"r²SCAN+rVV10": 0.02, "r²SCAN": 0.02, "PBEsol": 0.02, "LDA": 0.01, "HSE06": 0.01}, "about_the_edges": "Against the vacuum beside each face. The film's own edges are its last filled and first empty levels, wherever in the film they lie. The crystal's edges are those of the bulk, placed by the mean potential at the middle layers' cations, so they leave out surface states and confinement.", "the_film's_own_edges": {"r²SCAN+rVV10": {"top": {"ionisation_energy": 6.09, "electron_affinity": 1.69}, "bottom": {"ionisation_energy": 6.07, "electron_affinity": 1.67}, "gap": 4.4}, "one-shot HSE06": {"top": {"ionisation_energy": 6.83, "electron_affinity": 1.24}, "bottom": {"ionisation_energy": 6.81, "electron_affinity": 1.22}, "gap": 5.59}, "HSE06": {"top": {"ionisation_energy": 6.82, "electron_affinity": 1.33}, "bottom": {"ionisation_energy": 6.82, "electron_affinity": 1.32}, "gap": 5.49}}, "the_crystal's_edges": {"r²SCAN+rVV10": {"top": {"ionisation_energy": 6.01, "electron_affinity": 1.75}, "bottom": {"ionisation_energy": 6.0, "electron_affinity": 1.73}, "gap": 4.27}, "one-shot HSE06": {"top": {"ionisation_energy": 6.75, "electron_affinity": 1.3}, "bottom": {"ionisation_energy": 6.73, "electron_affinity": 1.28}, "gap": 5.45}, "HSE06": {"top": {"ionisation_energy": 6.74, "electron_affinity": 1.39}, "bottom": {"ionisation_energy": 6.73, "electron_affinity": 1.38}, "gap": 5.35}}, "change_in_the_crystal's_ionisation_energy_from_the_bare_film_as_the_faces'_mean": {"r²SCAN+rVV10": -2.16, "one-shot HSE06": -2.15, "HSE06": -2.17, "methods_agree_on_the_sign": "yes"}}, "r²SCAN+rVV10_structure": {"about": "Coordinations are Hoppe's effective ones, with their weighted bond lengths. An anion's charge is Bader's, with its hydrogens'. A face's anions are those down to 1.2 Å under its outer layer of cations.", "space_group_within_0.05_A": "P1", "its_cut_leaves_two_like_faces": true, "the_crystal": {"coordination": 6.7, "bond_A": 2.134, "bader_charge_e": 2.66, "anions": ["4 O on 3 cations at 2.09 Å, -1.31 e", "4 O on 4 cations at 2.20 Å, -1.36 e"]}, "layers_of_cations_from_the_top": {"coordination": [6.9, 6.7, 6.8, 6.8, 6.7, 6.9], "bond_A": [2.134, 2.137, 2.135, 2.135, 2.137, 2.135], "bader_charge_e": [2.69, 2.66, 2.66, 2.66, 2.66, 2.69]}, "spacings_between_them_A": [2.609, 2.606, 2.604, 2.607, 2.611], "their_changes_from_the_crystal's_percent": [0.2, 0.1, 0.0, 0.1, 0.2], "each_face's_anions_and_any_foreign_ones_inside": {"top": ["1 O on 3 cations at 2.11 Å, -1.31 e", "1 OH on 1 cation at 2.10 Å, -0.69 e", "3 OH on 2 cations at 2.14 Å, -0.68 e"], "bottom": ["1 O on 3 cations at 2.11 Å, -1.31 e", "1 OH on 1 cation at 2.12 Å, -0.70 e", "3 OH on 2 cations at 2.13 Å, -0.67 e"]}, "cell_A": [[5.107, 0.0, 0.0], [0.842, 5.201, 0.0], [0.0, 0.0, 32.3]], "fractional_positions": {"H": "0.1590 0.6210 0.7836; 0.7132 0.8938 0.7557; 0.7457 0.5485 0.7523; 0.1245 0.2948 0.7438; 0.1187 0.7986 0.2573; 0.7490 0.0485 0.2492; 0.7132 0.3990 0.2458; 0.1563 0.1232 0.2164", "O": "0.0650 0.6491 0.7578; 0.5567 0.9912 0.7429; 0.5926 0.5036 0.7375; 0.0720 0.1586 0.7269; 0.9329 0.8329 0.6776; 0.4383 0.5182 0.6636; 0.4448 0.0124 0.6606; 0.9194 0.3354 0.6455; 0.0708 0.6666 0.5959; 0.5539 0.9790 0.5832; 0.5514 0.4839 0.5802; 0.0783 0.1640 0.5654; 0.9277 0.8342 0.5154; 0.4468 0.5207 0.5023; 0.4479 0.0165 0.4995; 0.9224 0.3365 0.4852; 0.0727 0.6657 0.4351; 0.5522 0.9796 0.4216; 0.5528 0.4832 0.4187; 0.0754 0.1637 0.4049; 0.9241 0.8337 0.3552; 0.4443 0.5170 0.3411; 0.4383 0.0145 0.3381; 0.9302 0.3362 0.3233; 0.0669 0.6622 0.2742; 0.5984 0.0048 0.2648; 0.5581 0.4969 0.2589; 0.0644 0.1496 0.2424", "Hf": "0.2883 0.7905 0.7110; 0.7254 0.7081 0.6289; 0.2779 0.7913 0.5477; 0.7226 0.7086 0.4671; 0.2759 0.7914 0.3869; 0.7124 0.7104 0.3077", "Zr": "0.7121 0.2093 0.6941; 0.2749 0.2914 0.6147; 0.7234 0.2087 0.5344; 0.2769 0.2912 0.4538; 0.7260 0.2084 0.3726; 0.2869 0.2914 0.2902"}}, "run_times": ["a crystal's r²SCAN+rVV10 relaxation in VASP, with steps from PET-MAD (12 atoms): 255 s on 16 vCPUs (AMD EPYC).", "a search of the faces with the learned potential PET-MAD, 5 runs (36 to 48 atoms): 128 to 469 s each on 16 vCPUs (AMD EPYC, Intel Xeon).", "a film's r²SCAN+rVV10 relaxation in VASP, with steps from PET-MAD, 4 runs (36 to 48 atoms): 516 to 1,363 s each on 16 vCPUs (AMD EPYC).", "relaxations with the learned potential PET-MAD, 4 runs (36 to 48 atoms): 21 to 40 s each on 8 vCPUs (AMD EPYC, Intel Xeon).", "a film's single points in VASP, in r²SCAN+rVV10, r²SCAN, PBEsol and the LDA, with Bader's charges by critic2, 2 runs (36 to 48 atoms): 561 to 613 s each on 16 vCPUs (AMD EPYC, Intel Xeon).", "a film's one-shot HSE06 single point in VASP, after one in r²SCAN+rVV10, 2 runs (36 to 48 atoms): 365 to 791 s each on 16 vCPUs (AMD EPYC).", "a film's HSE06 single point in VASP, after one in r²SCAN+rVV10, 2 runs (36 to 48 atoms): 1,974 to 2,526 s each on 32 vCPUs (AMD EPYC).", "a crystal's single points in VASP, in r²SCAN+rVV10, r²SCAN, PBEsol and the LDA, with Bader's charges by critic2 (12 atoms): 145 s on 8 vCPUs (Intel Xeon).", "a crystal's one-shot HSE06 single point in VASP, after one in r²SCAN+rVV10, 2 runs (12 atoms): 94 to 210 s each on 8 vCPUs (AMD EPYC, Intel Xeon).", "a crystal's HSE06 single point in VASP, after one in r²SCAN+rVV10 (12 atoms): 1,157 s on 16 vCPUs (AMD EPYC).", "a crystal's single points in VASP, in r²SCAN+rVV10, r²SCAN, PBEsol and the LDA, with Bader's charges by critic2 (12 atoms): 322 s on 16 vCPUs (AMD EPYC).", "a crystal's HSE06 single point in VASP, after one in r²SCAN+rVV10 (12 atoms): 929 s on 32 vCPUs (AMD EPYC).", "a molecule's r²SCAN+rVV10 relaxation in VASP, and its single points in the other functionals (3 atoms): 457 s on 16 vCPUs (AMD EPYC)."]}